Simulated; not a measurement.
{"formula": "MgWO4", "space_group": "P2/c", "property": "refractive index and optical absorption", "method": {"name": "r²SCAN by independent particles, moved to HSE06's gap, without excitons, local fields, phonons or spin–orbit coupling", "program": "dft", "known_error": "In our tests on 54 crystals with direct gaps over 1.2 eV, it missed the refractive index measured below the gap by 3% on average, while Abbe numbers were about a quarter too high, and absorption near the edge was often only half the measured."}, "notes": ["If p, d or f levels of W form a band edge, spin–orbit coupling mixes them, which can shrink the spread between polarisations.", "The onsets share the error of HSE06's gap. In our tests on 35 oxides of early transition metals to which it gave over 4 eV, HSE06's gap was always wider than the measured one, mostly an edge of absorption, by 1.0 eV on average.", "Coordinates of k are in the reciprocal axes of the conventional cell.", "The remaining notes are on the crystal's structure and ground state.", "In a wide-gap oxide of Ti, V, Nb, Ta, Mo or W, the gap in r²SCAN is typically 0 to 15% below the measured edge of absorption, by our tests."], "caution": "The crystal's structure or ground state is in some doubt; see the notes after the results.", "values": {"refractive_index_at_long_wavelengths": 2.1, "electronic_permittivity": 4.4, "refractive_index_at_589_nm": 2.15, "refractive_index_at_589_nm_by_polarisation": {"along b": 2.09, "at 34° from a": 2.17, "at 35° from c": 2.2}, "birefringence_at_long_wavelengths": 0.102, "birefringence_at_589_nm": 0.11, "abbe_number": 29, "onset_of_direct_absorption_at_1_per_μm_eV": 4.95, "onset_above_band_gap_eV": 0.08, "onset_of_direct_absorption_at_10_per_μm_eV": 5.17, "direct_absorption_at_589_nm_per_μm": 0, "efficiency_of_an_ideal_solar_cell_0.5_μm_thick_by_direct_absorption_percent": 0.0}, "measured": ["The measured optical gap is 4.17 eV, at an unstated temperature, by ultraviolet–visible spectroscopy, on a sample made by solid-state reaction, taken here to be of the form with space group P2/c (Bhuyan et al., Journal of Materials Science, 2017).", "A measured optical gap includes the effect of vibrations, which usually narrow it, by as much as 1 eV in the widest gaps. The exciton's binding lowers it too, and only some calculations include that. It can lie above a calculated one where the gap is indirect or forbidden, or where it is read from a Tauc plot, which depends on the kind of transition that is assumed.", "Measured: refractive index 1.988 (at 633 nm, least principal value, prism coupler).", "Measured: refractive index 2.0478 (at 633 nm, middle principal value, prism coupler).", "Measured: refractive index 2.167 (at 1064 nm, greatest principal value, prisms).", "Measured: refractive index 2.2027 (at 633 nm, greatest principal value, prism coupler)."], "structure": {"cell": {"a": 4.685, "b": 5.687, "c": 4.923, "beta": 90.5}, "sites": [["Mg", "2e", 0, 0.1712, 0.25], ["W", "2f", 0.5, 0.6827, 0.25], ["O", "4g", 0.243, 0.1229, 0.5995], ["O", "4g", 0.284, 0.3925, 0.0634]], "relaxed_in": "r²SCAN", "starting_structure": "a measured one from the Crystallography Open Database"}, "ground_state": {"method": "r²SCAN", "program": "dft", "energy_above_hull_meV_per_atom": 0, "magnetic_order": "none"}, "notes_on_the_results": {"notes": ["Every transition is moved up by 1.06 eV, which makes the least direct gap 4.94 eV, as in HSE06. The band gap in HSE06 is 4.87 eV, and without phonons nothing is absorbed between the two.", "The transition across r²SCAN's least direct gap, at the zone-boundary point k = (0, 0.5, 0), is allowed: its Kane energy 2|p|²/m is 1.2 eV, as a mean over polarisations.", "Some polarisation reaches 1 per μm at 4.94 eV, and at 5.16 eV all of them do, a spread of 0.22 eV.", "Up to 12 eV, the mean ε₂, smoothed, has peaks of 7.6 at 6.2 eV, 7.0 at 6.9 eV, 4.4 at 9.8 eV and 5.4 at 11.1 eV.", "The remaining notes are on the crystal's structure and ground state.", "Only estimates put some other structures of this formula higher, so one may still be lower. They rest partly on a stored DFT result in the DFT code's r²SCAN, and partly on a structure that a learned potential relaxed, and DFT didn't."]}, "run_times": {"this_property": ["HSE06 single point with band energies (12 atoms, 48 k-points, bands at 4 k-points): 82 s on 16 vCPUs (Intel Xeon).", "r²SCAN single point with independent-particle optics, 2 runs (12 atoms, 120 k-points): 9 s (1 k-point for the optics, 30 empty bands) and 5.3 min (42 empty bands) on 4 vCPUs (Intel Xeon).", "Together these used 44 vCPU-minutes."]}}